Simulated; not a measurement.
{"formula": "Na2InCrSe4", "space_group": "P2/m", "property": "magnetic ground state among collinear orders", "method": {"name": "r²SCAN", "program": "dft", "known_error": "On insulators without a U in our tests, it told rightly whether a magnet has a net moment or is an antiferromagnet in 124 of 135, missed measured ordered moments by 0.4 μB on average, and gave an order to 9 of 22 that really have none. Its competing phases and elements may have used any of our builds. Put on one zero, their energies agreed within 0.13 meV per atom in nine of ten, but about one magnetic run in fifty ended in another state."}, "notes": ["The moments are spins alone, and a site's is that within a sphere whose radius is about 0.4 of its atom's shortest bond.", "A label such as Se1 counts that element's sites, in the structure's order."], "caution": "Some of these results are doubtful; see the notes after them.", "values": {"magnetic_order": "antiferromagnetic", "kind_of_order_is_decided_in_this_method": true, "net_moment_μB_per_formula_unit": 0.0, "site_moments_μB": {"Cr": [3.0, -3.0], "Se1": [0.04, -0.04], "Se2": [0.08, -0.08]}, "list_of_orders": [{"order": "the ground state's order (spins opposed in none of the Cr–Cr pairs at 3.88 Å, all at 6.74 Å and none at 7.23 Å)", "energy_meV_per_magnetic_atom": -9.7}, {"order": "spins opposed in none of the Cr–Cr pairs at 3.88 Å, all at 6.74 Å and all at 7.23 Å", "energy_meV_per_magnetic_atom": -9.6}, {"order": "spins opposed in none of the Cr–Cr pairs at 3.88 Å, none at 6.74 Å and all at 7.23 Å", "energy_meV_per_magnetic_atom": -0.6}, {"order": "parallel spins", "energy_meV_per_magnetic_atom": 0}, {"order": "spins opposed in all of the Cr–Cr pairs at 3.88 Å, all at 6.74 Å and none at 7.23 Å", "energy_meV_per_magnetic_atom": 24}]}, "structure": {"cell": {"a": 6.743, "b": 3.883, "c": 7.228, "beta": 108.13}, "sites": [["Na", "1a", 0, 0, 0], ["Na", "1e", 0.5, 0.5, 0], ["In", "1f", 0, 0.5, 0.5], ["Cr", "1g", 0.5, 0, 0.5], ["Se", "2m", 0.2549, 0, 0.7161], ["Se", "2n", 0.2799, 0.5, 0.293]], "relaxed_in": "r²SCAN", "starting_structure": "a calculated one from the Alexandria database"}, "ground_state": {"method": "r²SCAN", "program": "dft", "energy_above_hull_meV_per_atom": 21}, "notes_on_the_results": {"notes": ["By their coarse meshes of k-points, the list's energies can be several meV off.", "Spins are parallel out to 3.88 Å, and opposed in all of the Cr–Cr pairs at 6.74 Å and in none at 7.23 Å. The spins form alternating (100) layers, 6.4 Å apart.", "This is the lowest state found from nine collinear starts. The list's distances and energies, per Cr, are from rougher runs with fewer k-points, on the structure relaxed from parallel spins. With the full k-points, and relaxed only where that promised a gain, this state lies 9.6 meV per Cr below parallel spins. Relaxing this order promised next to no gain, so its structure is the one to which the parallel start relaxed. The list leaves out further states, from +24 up.", "Without a U, the gap in r²SCAN of a compound with moments on an open d shell can be several times too narrow."]}}